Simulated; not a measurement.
{"what": "The passage of one Ne atom from the gas through monolayer 1H-WS₂ with one S vacancy in the upper face.", "series": ["Gases through monolayer 1H-WS₂ with one S vacancy in the upper face (the gas changes)", "Ne through openings in monolayer 1H-WS₂ (the opening changes)", "Ne through sheets with one chalcogen vacancy in the upper face (the sheet changes)"], "method": "Plane-wave PAW DFT in VASP 6.6.1, with Gaussian smearing of 0.01 eV, and a correction of the energy for the cell's dipole. Structures, and every value that names no other method, are from r²SCAN+rVV10 on Γ alone, at its own lattice constant. Structures, paths and vibrations are on quicker settings (450 eV, coarser grids and softer datasets), and the values under energies are single points at 500 eV. At each minimum and top the next lower total moment was tried too. So was the next higher, if the free guest and the empty sheet have that much, if moments were opposed, or if the gap for turning a spin was under 1.2 eV. Where a low-lying state had two or more unpaired electrons on separate atoms, one start with those opposed was tried as well. The values of HSE06+D3(BJ), rev-vdW-DF2, RPBE+D3(0) are single points at those structures, from r²SCAN+rVV10's lowest spin state and any of another total within 0.4 eV, and not their own minima or saddles. D3 is added by the library dftd3, with no three-body term. Each value under energies includes the change that r²SCAN+rVV10 gave on a shifted 2×2 k-mesh. The periodic cell is neutral, with one guest, and the sheet free-standing, with no substrate or field. Spin is collinear, with no spin–orbit coupling. Energies are static, with no zero-point or thermal terms, except where they say so.", "search": "The learned potential PET-MAD-S 1.6 proposed the structures. It relaxed the gas from 36 random places and turns within the sheet, each at a fixed height and within 2.0 Å of the defect's middle, and from ten above it. From 6 of the lowest of those in which the gas and the sheet stayed whole, it pulled the gas out to both sides, which gave 2 whole ways through. r²SCAN+rVV10 followed the lowest from end to end, by our own optimiser: each image was relaxed across the path, with a spring to its proposed place, and the saddles of any highest humps were then converged with no spring. A saddle's order was tested only in the gas's own vibrations. Minima were relaxed in r²SCAN+rVV10 with every atom free and the cell fixed. No way was tried on which the gas comes out in pieces or changes atoms with the sheet, and reactions weren't searched for, so a lower route or minimum may exist.", "lab_check": "This kind missed four of its five marks against measurements, in r²SCAN+rVV10, one of them only for want of two rates. The barriers out of bilayer silica's cage for Ar, Kr and Xe are 1% under, 11% over and 22% over those that we infer from release temperatures on Ru (Zhong et al., Adv. Funct. Mater. 29, 1806583), so their rise from Ar to Xe is 57% too steep. Ten wells on graphene are 19% deeper in all than values scaled from graphite's, and neon's twice as deep. Three wells' heights are within 4%. Of twelve measured limits on rates through perfect sheets, ten are met, and for two we have no rate. We found no measured barrier for a known vacancy, boundary or hole, so those are unchecked.", "known_errors": "The search can miss a lower path or minimum. Eight random cases were searched again, harder and from another seed: seven gave the same within 2 meV, and one a top 16% higher. In cells 1.8 times as large, three cases on graphene and h-BN had tops and wells within 7%. The other functionals are at the main one's lattice constant, so part of their spread is strain. In graphene and h-BN, RPBE gains about 0.8 eV for each Å by which the sheet's bonds lengthen in all, which can be most of a low barrier, and rev-vdW-DF2 a third of that. On the chalcogenides that turns the relaxations' noise into up to 0.01 eV, or all of helium's well. ", "definitions": "Energies count from the free, relaxed gas and the empty sheet, unless they say otherwise. The path runs from above the sheet to below it. A height is that of the gas's centre of mass over the sheet's middle plane, as that lies about the opening. A well is a minimum in which the gas is whole, and none of its atoms lies within 1.2 times their covalent radii's sum of one of the sheet's. A minimum that fails that test counts as bonded, but for a noble gas's. The energy that is simply called the well's is that of the lowest before the path's first hump, or where the faces are alike, of any deeper one after its last, whose mirror image would come first. One within the opening is any between the first and last humps, and can lie outside the sheet. The contacts are the shortest, and the tightest for the atoms' covalent radii, and needn't be whole shells. An element's widening is the mean move, away from the gas and within the sheet's plane, of its atom that is nearest to the gas and any up to 0.3 Å further.", "empty_sheet": {"cell": "W27S53", "lattice_constant_A": 3.175, "faces_are_alike": false, "widest_straight_channel_radius_to_the_nuclei_A": 1.76, "cell_moment_muB": 0, "gap_between_the_cells_levels_at_Γ_eV": {"r²SCAN+rVV10": 1.48, "HSE06+D3(BJ)": 1.93}, "about": "It was relaxed from the lowest form that an earlier search, in our DFT code, had found from starts near the plain cut. One whose atoms have hopped to other sites could be lower.", "largest_move_as_the_opening_relaxed_A": 0.13}, "free_gas": {"moment_muB": 0}, "energies": {"top_over_the_free_gas_eV": {"r²SCAN+rVV10": 9.16, "HSE06+D3(BJ)": 9.5, "rev-vdW-DF2": 9.06, "RPBE+D3(0)": 9.63}, "well_over_the_free_gas_eV": {"r²SCAN+rVV10": -0.088, "HSE06+D3(BJ)": -0.054, "rev-vdW-DF2": -0.061, "RPBE+D3(0)": -0.067}, "top_over_the_well_eV": {"r²SCAN+rVV10": 9.25, "HSE06+D3(BJ)": 9.55, "rev-vdW-DF2": 9.12, "RPBE+D3(0)": 9.7}}, "agreement": {"top_over_the_free_gas": "The 4 functionals span 0.57 eV (6% of r²SCAN+rVV10's value), and agree on the sign.", "well_over_the_free_gas": "The 4 functionals span 0.034 eV (39% of r²SCAN+rVV10's value), and agree on the sign."}, "the_gas's_vibrations_per_cm": {"about": "Harmonic, with the sheet held still, and negative where imaginary. Those under about 100 are within the noise.", "at_the_top": [473, 498], "along_the_path": 161}, "what_zero_point_energy_would_add_to_the_top_eV": 0.06, "rates": {"about": "Passages a second through one opening, from the gas at 1 bar, by harmonic transition-state theory with no tunnelling: the prefactor times exp(−top/kT). The prefactor has the ideal gas's free energy, and its vibrations and zero-point energy, free and at the top, with the sheet held still and soft or imaginary modes taken as at least 50 cm⁻¹. It counts one saddle, however many alike there are, and assumes that the opening is empty, so it's rough, by a factor of ten or more. A method whose rate would exceed that at which the gas arrives at the channel is left out.", "at_25_C": {"the_gas's_entropy_J_per_mol_K": 146, "log10_of_arrivals_per_s": 8.5, "log10_of_the_prefactor_per_s": 5.3, "log10_of_the_rate_per_s": {"r²SCAN+rVV10": -149.5, "HSE06+D3(BJ)": -155.3, "rev-vdW-DF2": -147.8, "RPBE+D3(0)": -157.5}, "spread_in_decades": 9.6}, "at_400_C": {"the_gas's_entropy_J_per_mol_K": 163, "log10_of_arrivals_per_s": 8.3, "log10_of_the_prefactor_per_s": 5.6, "log10_of_the_rate_per_s": {"r²SCAN+rVV10": -62.9, "HSE06+D3(BJ)": -65.5, "rev-vdW-DF2": -62.2, "RPBE+D3(0)": -66.5}, "spread_in_decades": 4.3}}, "well_before_the_top": {"height_A": 3.64, "from_the_axis_A": 0.14, "closest_contacts_A": ["Ne to W 4.00", "Ne to W 4.00", "Ne to W 4.09", "Ne to S 3.58", "Ne to S 3.58", "Ne to S 3.67"], "bader_charge_e": -0.02, "largest_move_of_a_sheet_atom_A": 0.0, "cell_moment_muB": 0, "gap_between_the_cells_levels_at_Γ_eV": {"r²SCAN+rVV10": 1.48, "HSE06+D3(BJ)": 1.93}}, "top_of_the_path": {"height_A": -0.61, "from_the_axis_A": 1.82, "closest_contacts_A": ["Ne to W 2.17", "Ne to W 2.17", "Ne to W 2.19"], "bader_charge_e": -0.13, "widening_A": {"W": 0.3}, "largest_move_of_a_sheet_atom_A": 0.34, "cell_moment_muB": {"r²SCAN+rVV10": 0.0, "HSE06+D3(BJ)": 2.0, "rev-vdW-DF2": 0.0, "RPBE+D3(0)": 0.0}, "largest_opposed_moments_in_the_atoms'_spheres_muB": {"HSE06+D3(BJ)": [0.7, -0.15]}, "gap_between_the_cells_levels_at_Γ_eV": {"r²SCAN+rVV10": 0.36, "HSE06+D3(BJ)": 0.84}, "energy_of_deforming_the_sheet_alone_eV": 3.09}, "path": {"about": "In r²SCAN+rVV10 on the quicker settings and the coarser mesh, with the smearing's entropy. Here energies count from the first image, in which the gas is already near the sheet, at about -0.04 eV from the free gas. The images include the saddles that were climbed. The others are only roughly relaxed, on springs, and can lie a few per cent over those. Of two humps that mirror each other only one was climbed. ", "images_height_A": [4.62, 4.09, 3.55, 3.03, 2.54, 2.07, 1.63, 1.18, 0.73, 0.33, -0.13, -0.61, -1.05, -1.53, -2.03, -2.55, -3.06, -3.57, -4.07, -4.6], "images_eV": [0.0, -0.02, -0.04, 0.05, 0.4, 1.22, 2.56, 4.48, 6.63, 8.07, 8.75, 9.05, 8.54, 6.63, 4.14, 2.1, 0.8, 0.19, 0.02, 0.0], "saddles": [{"height_A": -0.61, "eV": 9.05}]}, "structures": {"about": "Cartesian positions in Å, from r²SCAN+rVV10, of the guest and then of 24 of the sheet's atoms about its way.", "cell": [[14.286, 8.248, 0.0], [-14.286, 8.248, 0.0], [0.0, 0.0, 17.0]], "empty": ["W 3.14 -1.81 -0.03", "W 1.52 0.88 -0.08", "S 3.08 0.00 1.52", "S 3.16 0.02 -1.60", "W 4.74 0.92 0.00", "W -1.52 0.88 -0.08", "S 0.00 0.00 -1.69", "W -3.16 3.65 0.00", "S -1.54 2.66 1.52", "S -1.60 2.73 -1.60", "W 0.00 3.63 -0.03", "S 1.54 2.66 1.52", "S 1.60 2.73 -1.60", "S 0.00 5.46 1.55", "S 0.00 5.50 -1.56", "W 3.16 3.65 0.00", "W -3.14 -1.81 -0.03", "S -1.54 -2.66 1.52", "S -1.56 -2.75 -1.60", "W 0.00 -1.75 -0.08", "S 1.54 -2.66 1.52", "S 1.56 -2.75 -1.60", "S -3.08 0.00 1.52", "S -3.16 0.02 -1.60"], "well_before_the_top": ["Ne -0.01 0.13 3.54", "W 3.14 -1.81 -0.03", "W 1.52 0.88 -0.09", "S 3.07 0.00 1.52", "S 3.17 0.02 -1.60", "W 4.74 0.92 0.00", "W -1.52 0.88 -0.09", "S 0.00 0.00 -1.70", "W -3.16 3.65 0.00", "S -1.54 2.66 1.52", "S -1.60 2.73 -1.60", "W 0.00 3.63 -0.03", "S 1.54 2.66 1.52", "S 1.60 2.73 -1.60", "S 0.00 5.45 1.56", "S 0.00 5.50 -1.56", "W 3.16 3.65 0.00", "W -3.14 -1.81 -0.03", "S -1.54 -2.66 1.52", "S -1.57 -2.75 -1.60", "W 0.00 -1.75 -0.09", "S 1.54 -2.66 1.52", "S 1.57 -2.75 -1.60", "S -3.07 0.00 1.52", "S -3.17 0.02 -1.60"], "top_of_the_path": ["Ne 0.00 1.82 -0.81", "W 3.19 -1.85 -0.04", "W 1.79 0.73 -0.22", "S 3.15 -0.03 1.50", "S 3.35 -0.08 -1.71", "W 4.79 0.89 -0.02", "W -1.79 0.73 -0.22", "S 0.00 -0.27 -1.80", "W -3.23 3.69 -0.04", "S -1.53 2.65 1.31", "S -1.83 2.89 -1.75", "W 0.00 3.91 -0.15", "S 1.53 2.65 1.31", "S 1.83 2.89 -1.75", "S 0.00 5.53 1.55", "S 0.00 5.70 -1.65", "W 3.23 3.69 -0.04", "W -3.19 -1.85 -0.04", "S -1.55 -2.66 1.54", "S -1.59 -2.82 -1.58", "W 0.00 -1.84 -0.09", "S 1.55 -2.66 1.54", "S 1.59 -2.82 -1.58", "S -3.15 -0.03 1.50", "S -3.35 -0.08 -1.71"]}, "run_times": ["r²SCAN+rVV10 relaxations of the perfect sheet's unit in VASP, at eight lattice constants (3 atoms): 508 s on 32 vCPUs (AMD EPYC).", "r²SCAN+rVV10 relaxation in VASP, with any trials of other spin states, 5 runs (80 to 81 atoms): 297 to 530 s each on 32 vCPUs (AMD EPYC, Intel Xeon).", "a search for resting places and paths, by the learned potential PET-MAD-S 1.6 (81 atoms): 894 s on 8 vCPUs (AMD EPYC).", "r²SCAN+rVV10 relaxation of one image across its path, in VASP, 20 runs (81 atoms): 492 to 2,902 s each on 16 vCPUs (AMD EPYC, Intel Xeon).", "r²SCAN+rVV10 search for a saddle in VASP, with the guest's vibrations and any trials of other spin states there (81 atoms): 2,490 s on 32 vCPUs (AMD EPYC).", "single points in VASP, with any trials of other spin states, by r²SCAN+rVV10, rev-vdW-DF2, RPBE+D3(0), 3 runs (80 to 81 atoms): 2,289 to 7,514 s each on 16 vCPUs (AMD EPYC, Intel Xeon).", "single points in VASP, with any trials of other spin states, by r²SCAN+rVV10, HSE06+D3(BJ), 3 runs (80 to 81 atoms): 1,788 to 6,981 s each on 32 vCPUs (AMD EPYC, Intel Xeon).", "single points in VASP, with any trials of other spin states, by r²SCAN+rVV10 (80 atoms): 4,497 s on 16 vCPUs (AMD EPYC).", "single points in VASP, with any trials of other spin states, by r²SCAN+rVV10, rev-vdW-DF2, RPBE+D3(0) (1 atoms): 306 s on 8 vCPUs (AMD EPYC).", "single points in VASP, with any trials of other spin states, by r²SCAN+rVV10, HSE06+D3(BJ) (1 atoms): 208 s on 8 vCPUs (AMD EPYC).", "single points in VASP, with any trials of other spin states, by r²SCAN+rVV10 (1 atoms): 58 s on 8 vCPUs (AMD EPYC)."]}